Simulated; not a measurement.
{"formula": "V6InGa", "space_group": "Pm-3", "property": "band gap", "method": {"name": "HSE06, without phonons or spin–orbit coupling", "program": "dft", "known_error": "In our tests HSE06 closed several narrow gaps, of up to 0.3 eV, and an optical one of 0.75 eV. A zero can also be false where the real crystal has a lower symmetry."}, "notes": ["The remaining notes are on the crystal's structure and ground state.", "r²SCAN can give a metal moments that are too large, or that the real one lacks, and can choose the wrong order."], "caution": "The crystal's structure or ground state is in some doubt; see the notes after the results.", "structure": {"cell": {"a": 4.932}, "sites": [["V", "6f", 0.2573, 0, 0.5], ["In", "1a", 0, 0, 0], ["Ga", "1b", 0.5, 0.5, 0.5]], "relaxed_in": "r²SCAN", "starting_structure": "a guess, made by putting other elements into another crystal's structure, and relaxing or resizing it with learned potentials"}, "values": {"band_gap_eV": 0.0}, "ground_state": {"method": "r²SCAN", "program": "dft", "energy_above_hull_meV_per_atom": 65, "band_gap_eV": 0.0, "magnetic_order": "antiferromagnetic"}, "notes_on_the_results": {"notes": ["The remaining notes are on the crystal's structure and ground state.", "In its magnetic order, a distortion strains the crystal by up to 0.9% and shifts atoms by up to 0.05 Å, which is averaged out in the structure that is given."]}, "run_times": {"this_property": ["HSE06 single point with band energies (8 atoms, 128 k-points, bands at 7 k-points, spin-polarised): 85 s on 16 vCPUs (AMD EPYC).", "HSE06 single point (8 atoms, 128 k-points, spin-polarised): 43 s on 16 vCPUs (AMD EPYC).", "Together these used 34 vCPU-minutes."]}}